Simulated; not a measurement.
{"film": "amorphous InGaZnO₄ of low density (5.24 g/cm³)", "defect": "one added H", "method": "Plane-wave PAW DFT in VASP 6.6.1, with the potentials In_d, Ga_d_GW, Zn, O and H, at 450 eV, in a periodic amorphous cell of about 72 metal atoms, made self-consistent at the one k-point (¼, ¼, ¼). Each run begins with a rough one in PBEsol, which in a charged cell gives a BRMIX warning, as it starts from neutral atoms. Every run is a single point at a structure that r²SCAN relaxed in our DFT code, in a cell that a learned potential had quenched. A defect's structure is a minimum from a search about one site. It needn't be the lowest there, nor its charge the stable one. The cell has one defect for about 100 O, and a uniform background cancels any charge. Its O are matched to the perfect film's by the least movement, which also names any vacant site, and a distance from the defect is from the nearest of that site and its H. r²SCAN and LAK are meta-GGAs, and HSE06 is a screened hybrid. A quadrupole coupling, as NMR sees it, is C_Q = eQV_zz/h, where V_zz is the largest principal value in size of the electric field gradient at the nucleus, with the atoms at rest and no spin. η is that tensor's asymmetry, from 0 to 1, and near 1 the sign of C_Q means little. Q is 2.85783 for ²H, −25.58 for ¹⁷O, 772 for ¹¹⁵In, 107 for ⁷¹Ga and 122 for ⁶⁷Zn, in mb (Pyykkö, Mol. Phys. 116, 1328, 2018), the last good to 8%. The cores are frozen, so their polarisation is left out. The atoms described are any H, any hydroxyl's O, the nearest metal to any H on metal and, where electrons are trapped, the nearby metal or pair of metals whose spheres gain most s electrons in r²SCAN. Beside an H, those must also match the metals that hold the electrons in our DFT code. If that leaves no O or no metal, the most changed one is added, which is that within 4 Å whose 1s level the defect moves most, up or down. In, Ga and Zn count as bonded to O within 2.65, 2.35 and 2.5 Å, and to H within 2.45, 2.2 and 2.25, and H to O within 1.3.", "film's_making": "The film is modelled by 8 cubic, periodic and stoichiometric cells of 168 atoms, with no surface and no hydrogen of their own. A learned potential cooled each from a melt, at 10 K/ps from 1,900 to 700 K, in a swollen box that it then released, which left it less dense, with wider voids. r²SCAN relaxed the cells to zero pressure, though a cube keeps a shear stress of about 1 GPa, and aged them: it put a vacancy (neutral, and +2) or a proton at each O, or a hydride beside each metal atom, relaxed, undid that and relaxed again, and kept any form that was over 0.04 eV lower with no O–O or metal–metal bond. A wider search can still find lower ones. A sputtered or ALD film isn't made so, and its structure may differ.", "known_errors": "Against PySCF's r²SCAN with all electrons in 11 small molecules, the gradients at In, Ga and Zn were on average 10 to 12% too small with the usual potentials, and 2 to 4% with semicore ones, which free the next s and p shells. With either they were about 4% too small at O, and 3% too large at H. In four cells of amorphous InGaZnO₄, semicore potentials raised In's by 10%, Ga's by 9% and Zn's by 4%. No value here is corrected for that. In five defects' cells with the usual potentials, a cutoff of 600 eV or four k-points moved an element's in r²SCAN by under 1% on average. No larger cell was tried, and no second code has repeated a film.", "lab_check": "Against seven measured couplings of Zn, Ga and O in crystalline oxides and hydroxides, r²SCAN's median miss was 20%, which misses our bar of 15%, LAK's 20% and HSE06's 18%. r²SCAN's were 20 to 26% too small at three Ga, 43% at the one Zn, and up to 17% too large at three O. With semicore potentials, which we tried afterwards, its median miss was 18%. We found none at In or H, or in a film.", "series": "Quadrupole couplings: added H atoms in amorphous InGaZnO₄ of low density (5.24 g/cm³)", "cell": {"name": "cell 3, site 79", "atoms_with_no_defect": "In24 Ga24 Zn24 O96", "side_Å": 13.47, "film's_density_g/cm³": 5.24}, "charge": "−1", "hydrogen_is": "H on metal", "atoms_within_4_Å_of_the_defect_or_described_below,_by_their_numbers_in_this_cell,_xyz_in_Å": "H 168: 0.00 0.00 0.00; In 1: -0.31 -1.01 1.45; In 6: -0.90 1.67 -0.26; O 130: -0.46 -2.18 -0.76; O 98: 1.15 1.96 -0.67; O 147: -1.96 0.90 1.46; Zn 69: 2.06 1.34 0.94; O 79: 0.83 0.55 2.48; Ga 24: 0.70 -1.66 -2.09; O 150: -2.20 1.04 -1.80; O 113: 0.12 -0.13 -3.04; O 151: 2.31 -0.93 -1.79; O 129: 1.22 -2.29 1.95; In 13: 1.88 1.11 -2.60; Ga 32: -2.22 -2.26 -1.29; O 78: 3.36 -0.14 0.79; O 107: -3.31 -1.17 -0.25; In 22: -0.75 2.01 2.97; Ga 45: -1.70 0.04 -3.30; O 75: -1.77 -1.87 2.68; O 155: 0.11 3.38 1.64; Ga 28: -3.81 0.48 -0.96; O 77: -1.24 3.68 -0.75", "about_this_form": ["This form came from a search for H on metal, which usually isn't the lowest at this charge: in r²SCAN a hydroxyl beside a metal–metal bond is often lower.", "The film doesn't go back once this defect is undone, so its changes include a lasting rearrangement."], "nuclei": [{"nucleus": "²H of atom 168", "is": "an H on metal", "neighbours_(and_how_many_O_each_metal_has)": "In at 1.79 Å (5 O), In at 1.92 Å (4 O); nearest O at 2.35 and 2.37 Å", "C_Q_MHz": {"r²SCAN": 0.058, "LAK": 0.06, "HSE06": 0.059}, "η": {"r²SCAN": 0.44, "LAK": 0.44, "HSE06": 0.44}}, {"nucleus": "¹⁷O of atom 130", "is": "the most changed O within 4 Å", "neighbours_(and_how_many_O_each_metal_has)": "Ga at 1.84 Å (4 O), Ga at 1.84 Å (4 O), In at 2.50 Å (5 O)", "from_the_defect_Å": 2.35, "in_the_perfect_film": "Ga at 1.86 Å (4 O), Ga at 1.87 Å (4 O), In at 2.23 Å (5 O)", "moved_from_there_Å": 0.47, "in_the_perfect_film_in_r²SCAN": {"C_Q_MHz": 5.75, "η": 0.14}, "C_Q_MHz": {"r²SCAN": 5.69, "LAK": 5.39, "HSE06": 5.84}, "η": {"r²SCAN": 0.37, "LAK": 0.37, "HSE06": 0.38}}, {"nucleus": "¹¹⁵In of atom 1", "is": "the nearest metal to an H on metal", "neighbours": "O at 2.06, 2.10, 2.18, 2.50 and 2.52 Å; H at 1.79 Å; nearest metal Zn at 3.16 Å", "from_the_defect_Å": 1.79, "in_the_perfect_film": "O at 2.05, 2.12, 2.12, 2.15 and 2.23 Å; nearest metal Zn at 3.22 Å", "moved_from_there_Å": 0.02, "in_the_perfect_film_in_r²SCAN": {"C_Q_MHz": -265, "η": 0.47}, "C_Q_MHz": {"r²SCAN": -271, "LAK": -270, "HSE06": -284}, "η": {"r²SCAN": 0.76, "LAK": 0.76, "HSE06": 0.77}}], "other_atoms_within_4_Å": {"columns": "the atom (and its neighbours), its distance from the defect in Å, C_Q in MHz in the perfect film in r²SCAN, the same here in r²SCAN, LAK and HSE06, and η here in r²SCAN", "rows": ["In 6 (4 O and 1 H, was 4 O) 1.92 221 205 205 214 0.34", "O 98 (In2Zn2, was In2Zn) 2.37 4.57 -2.38 -2.39 -2.35 0.86", "O 147 (In3Ga, was In3) 2.60 3.02 2.93 2.81 3.00 0.65", "Zn 69 (4 O) 2.64 19.5 19.3 19.7 19.7 0.77", "O 79 (In3Zn) 2.67 -2.99 -2.76 -2.52 -2.95 0.54", "Ga 24 (4 O) 2.76 14.4 15.3 15.4 15.8 0.91", "O 150 (InGa2) 3.02 4.74 4.64 4.29 4.85 0.51", "O 113 (InGa2) 3.04 4.33 4.75 4.45 4.96 0.39", "O 151 (InGa2) 3.07 -5.41 -4.95 -4.60 -5.12 0.95", "O 129 (In2Zn) 3.25 4.84 4.46 3.96 4.72 0.49", "In 13 (6 O) 3.39 -151 79 78 83 0.66", "Ga 32 (4 O) 3.42 -8.9 13.2 13.1 13.4 0.34", "O 78 (InGaZn) 3.46 4.91 5.14 4.66 5.33 0.19", "O 107 (Ga2Zn) 3.52 5.53 5.12 4.81 5.30 0.63", "In 22 (6 O) 3.66 236 -245 -245 -259 0.98", "Ga 45 (4 O) 3.71 -12.5 -12.5 -12.4 -12.8 0.91", "O 75 (In2Ga) 3.72 4.84 5.37 4.93 5.66 0.39", "O 155 (InZn2) 3.76 1.90 2.25 2.07 2.36 0.40", "Ga 28 (4 O) 3.96 13.9 -14.7 -14.5 -15.4 0.96", "O 77 (InZn3) 3.96 1.54 1.95 1.81 2.06 0.59"]}, "run_times": ["r²SCAN ground state, with core levels and field gradients, in VASP, 2 runs (168 to 169 atoms): 489 to 925 s each on 16 vCPUs (Intel Xeon).", "LAK ground state, with core levels and field gradients, in VASP (169 atoms): 1,425 s on 16 vCPUs (AMD EPYC).", "HSE06 ground state, with core levels and field gradients, in VASP (169 atoms): 3,218 s on 16 vCPUs (Intel Xeon)."]}